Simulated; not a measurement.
{"formula": "Ca3Ag8Au", "space_group": "R3m", "property": "electric field gradients and quadrupole couplings", "method": {"name": "r²SCAN", "program": "dft", "known_error": "In our tests on 74 crystals, 83 quadrupole couplings of various elements lay typically 10% from the measured ones, and within 25% four times in five, though small ones can be far off."}, "notes": ["Spin–orbit coupling is left out, which can move the gradients at and beside Au. In our tests it moved some heavy elements' by next to nothing, and Bi's in Bi₂Se₃ by over half."], "caution": "Some of these results are doubtful; see the notes after them.", "structure": {"cell": {"a": 5.6, "c": 27.651}, "sites": [["Ca", "3a", 0, 0, 0], ["Ca", "3a", 0, 0, 0.1307], ["Ca", "3a", 0, 0, 0.5216], ["Ag", "3a", 0, 0, 0.32], ["Ag", "3a", 0, 0, 0.8202], ["Ag", "9b", 0.1667, 0.8333, 0.403], ["Ag", "9b", 0.1679, 0.8321, 0.9037], ["Au", "3a", 0, 0, 0.6382]], "relaxed_in": "r²SCAN", "starting_structure": "a calculated one from the Alexandria database"}, "values": {"sites": null}, "ground_state": {"method": "r²SCAN", "program": "dft", "energy_above_hull_meV_per_atom": 70, "magnetic_order": "none"}, "notes_on_the_results": {"notes": ["The gradients are for atoms at rest. Vzz is the tensor's principal value of largest size, in 10²¹ V/m², and η its asymmetry. C_Q is the size of eQVzz/h, for ¹⁹⁷Au, which has spin 3/2 and Q = +547 mb (Stone, IAEA, INDC(NDS)-0833, 2021). A site's number counts its element's sites in the structure's order. None is given as a value, since a gradient at Au didn't settle.", "The gradient at Au didn't settle, since its Vzz of about −0.45 changes by 0.18 on a coarser mesh of k-points.", "Vzz at other sites: Ca1 +0.58, Ca2 −0.35, Ca3 +0.14, Ag1 −8.90, Ag2 −10.3, Ag3 −9.14, Ag4 −10.9.", "At another element's site that isn't called unsure, a coarser mesh of k-points may change the gradient by up to a quarter, or by 0.04 × 10²¹ V/m² where it is small."]}, "run_times": {"this_property": ["r²SCAN single point with electric field gradients (12 atoms, 864 k-points, 800 eV cutoff): 1.7 min on 16 vCPUs (Intel Xeon).", "r²SCAN single point with electric field gradients (12 atoms, 392 k-points, 800 eV cutoff): 4.2 min on 4 vCPUs (Intel Xeon).", "Together these used 44 vCPU-minutes."]}}